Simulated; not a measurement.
{"formula": "Bi3PdO7", "space_group": "C222_1", "property": "surface energy and work function", "of": {"face": "(1 1 1)", "terminations": ["O, with Pd at 0.41 Å beneath it as cut", "O, with O at 0.19 Å and Bi at 0.69 Å beneath it as cut"]}, "method": {"name": "r²SCAN on a slab", "program": "dft", "known_error": "In our r²SCAN tests, work functions were 0.2 eV too low on average and up to 0.7 (37 faces of 16 crystals), and five elements' mean surface energies within 21% of measurement; compounds' are untested."}, "notes": ["The surface stress is rough: in our test on one face of a metal, it went from 0.8 to 1.9 N/m with the mesh and the thickness.", "The cut parts a slightly buckled plane of atoms, and a face that ends in the whole plane can have very different values.", "The cut breaks 12.5 Bi–O (2.27 to 2.47 Å) and 3.1 Pd–O (2.00 to 2.02 Å) bonds per nm², for the two new faces together.", "The slab's two sides differ, so its energy and stress are their means, and any pair of numbers is in the order of the terminations.", "The slab is bare and stoichiometric. A learned potential (PET-OMat) chose its cut and starting positions, from which r²SCAN relaxed it, with its middle held. A reconstruction may have been missed, and no other thickness was tried.", "The values leave out spin–orbit coupling."], "caution": "Some of these results are doubtful; see the notes after them.", "structure": {"cell": {"a": 7.778, "b": 10.531, "c": 7.53}, "sites": [["Bi", "4a", 0.0348, 0, 0], ["Bi", "8c", 0.2335, 0.2683, 0.7585], ["Pd", "4a", 0.4986, 0, 0], ["O", "4b", 0, 0.1368, 0.25], ["O", "4b", 0, 0.5684, 0.25], ["O", "4b", 0, 0.8546, 0.25], ["O", "8c", 0.1822, 0.369, 0.0334], ["O", "8c", 0.2013, 0.3777, 0.4699]], "relaxed_in": "r²SCAN", "starting_structure": "a calculated one from the Alexandria database", "slab": {"atoms": 66, "thickness_A": 14.4, "surface_cell": {"a": 6.55, "b": 9.98, "gamma": 78.9}}}, "values": {"mean_surface_energy_J_per_m2": 0.65, "work_function_eV": [4.94, 5.85], "mean_tensile_surface_stress_averaged_over_directions_N_per_m": 0.1, "outer_atoms_move_out_from_slab_middle_A": [{"O": -0.07}, {"O": -0.19}]}, "ground_state": {"method": "r²SCAN", "program": "dft", "energy_above_hull_meV_per_atom": 62, "magnetic_order": "none"}, "notes_on_the_results": {"notes": ["Relaxing forms new Bi–O bonds of 2.24 Å in place of severed ones.", "Relaxed in a learned potential, the crystal itself gains a little by distorting, which may have lowered this surface energy by up to 0.04 J/m².", "Another cut of this face gives 0.55 J/m², as the mean of its two sides."]}, "run_times": {"this_property": ["The learned potential PET-OMat, first guess at the structure, which DFT may not use (22 atoms): 8 s on 4 vCPUs (Intel Xeon).", "The learned potential PET-OMat, screening and relaxations of candidate slabs, 4 runs: from 1.9 min (at most 112 atoms, 1 face) to 12 min (at most 112 atoms, 13 faces) on 16 vCPUs (AMD EPYC), summing to 22 min.", "r²SCAN relaxation in a fixed cell, 4 runs (cell with vacuum): from 96 s (44 atoms, 36 k-points, 6 steps) to 3.7 min (66 atoms, 24 k-points, 10 steps) on 16 vCPUs (AMD EPYC), summing to 11 min.", "r²SCAN single point, 7 runs: from 41 s (22 atoms, 9×9×9 k-mesh) to 3.0 min (66 atoms, 54 k-points, cell with vacuum) on 16 vCPUs (AMD EPYC), summing to 13 min.", "Together these used 12 vCPU-hours.", "These runs were for 4 cuts of its faces together."]}}